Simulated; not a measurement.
{"formula": "Mg3Al13", "space_group": "Amm2", "property": "Bader charges", "method": {"name": "r²SCAN, with Bader's analysis of the density", "program": "our DFT code", "known_error": "In our tests on over 100 crystals, our DFT code's and VASP's mean charges of an element differed by 0.01 e in the median, and by about 0.3 e at most, in perchlorates, where our DFT code's match a calculation with all the electrons."}, "notes": ["Sites are numbered by element in the order of the structure's list, and are given only where an element's atoms differ by 0.05 e or more.", "A Bader charge is not an oxidation state: in a salt it's usually smaller, and in an alloy it also counts how the atoms share the space.", "Our own script averages the atoms' charges, and gives any maximum of the density on a bond between two like atoms of a non-metal or metalloid to those atoms.", "Electrons between the atoms, as in an electride, count as an atom's unless the density has a maximum there."], "values": {"mean_charges_e": {"Mg": 1.53, "Al": -0.35}, "charges_of_unlike_sites_e": {"Al1": -0.25, "Al2": -0.28, "Al3": -0.19, "Al4": -0.06, "Al5": -0.64, "Al6": -0.28, "Al7": -0.48}, "mean_basin_volumes_Å3": {"Mg": 6.0, "Al": 19.5}}, "structure": {"cell": {"a": 8.19, "b": 8.147, "c": 8.146}, "sites": [["Mg", "2a", 0, 0, 0], ["Mg", "4c", 0.253, 0, 0.2545], ["Al", "2a", 0, 0, 0.5057], ["Al", "2b", 0.5, 0, -0.0012], ["Al", "2b", 0.5, 0, 0.5082], ["Al", "4c", 0.2521, 0, 0.7517], ["Al", "4d", 0, 0.2464, 0.7518], ["Al", "4e", 0.5, 0.2454, 0.7542], ["Al", "8f", 0.2526, 0.2483, 0.5033]], "relaxed_in": "r²SCAN", "starting_structure": "a calculated one from the Alexandria database"}, "ground_state": {"method": "r²SCAN", "program": "our DFT code", "energy_above_hull_meV_per_atom": 31, "magnetic_order": "none"}, "run_times": {"this_property": ["Our DFT code, r²SCAN single point with Bader charges (16 atoms, 360 k-points): 13 s on 16 vCPUs (AMD EPYC)."]}}